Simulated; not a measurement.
{"formula": "La2Rh4AgSn3", "space_group": "P-4m2", "property": "optical response and colour of a metal", "method": {"name": "r²SCAN", "program": "dft", "known_error": "In our tests on 21 metals, its reflectance near 633 nm missed the measured one by 4 percentage points in the median, but by 19 to 28 in copper, TiN and AuAl₂, and in an earlier test by 38 in VN."}, "notes": ["The spectrum is that of independent particles, without local fields or spin–orbit coupling. The free electrons' damping isn't calculated, but taken as 0.1 eV. The transitions between bands are smeared by 0.1 eV, and their lifetimes, which would smooth peaks and dips, are left out.", "A reflectance is a flat surface's at normal incidence, and the colour is that of its mirror reflection in daylight. They and ε are means over polarisations. The film is free-standing and has that mean ε, and the sunlight is AM1.5G. The sphere is far smaller than the wavelength, and a value for a range is a mean over photon energy.", "r²SCAN misplaces the f levels of La, so the transitions from or to them are unreliable.", "The lowest plasmon is taken as the first energy at which ε₁ rises through zero with an ε₂ under 2, or under 5 if that zero is sharp. The strongest peak of energy loss can lie far higher. Over 8 eV ε₁ often grazes zero, so the plasmon can be many eV wide, and another zero could have counted. Its energy hasn't been tested against measurement."], "values": {"unscreened_plasma_energy_of_free_electrons_eV": 3.42, "least_unscreened_plasma_energy_over_polarisations_eV": 2.73, "polarisation_of_plasmon_and_onset": "across c", "lowest_plasmon_eV": 12.12, "interband_onset_eV": null, "reflectance_percent": {"450 nm": 53, "550 nm": 52, "633 nm": 54, "650 nm": 53}, "permittivity_at_633_nm": {"ε1": -1.0, "ε2": 19}, "interband_ε2": {"0.5 eV": 71, "0.75 eV": 43, "1 eV": 36, "1.25 eV": 26, "1.5 eV": 19, "2 eV": 18, "3 eV": 9.7, "5 eV": 5.5}, "plasmonic_quality_−ε1/ε2_at_633_nm": 0.06, "colour_CIELAB": {"L*": 78, "a*": 1, "b*": 0, "C*": 1}, "sunlight_absorbed_by_an_opaque_piece_percent": 42, "daylight_through_a_10_nm_film_percent": 26, "width_of_hyperbolic_range_eV": 0.0, "absorption_of_a_small_sphere_in_water_um2_per_um3": {"400 to 700 nm": 19, "700 to 1350 nm": 6.3}, "mean_interband_ε2_from_800_to_2500_nm": 35}, "structure": {"cell": {"a": 4.37, "c": 11.228}, "sites": [["La", "2g", 0, 0.5, 0.2569], ["Rh", "1a", 0, 0, 0], ["Rh", "1b", 0.5, 0.5, 0], ["Rh", "2g", 0, 0.5, 0.643], ["Ag", "1c", 0.5, 0.5, 0.5], ["Sn", "1d", 0, 0, 0.5], ["Sn", "2g", 0, 0.5, 0.8742]], "relaxed_in": "r²SCAN", "starting_structure": "a calculated one from the Alexandria database"}, "ground_state": {"method": "r²SCAN", "program": "dft", "energy_above_hull_meV_per_atom": 52, "magnetic_order": "none"}, "notes_on_the_results": {"notes": ["The free electrons' plasma energy is 3.42 eV (3.7 across c and 2.7 along c). The plasmon is given for light polarised across c, where the crystal conducts best. That polarisation's ε₁ first rises through zero at 4.98 eV, but with an ε₂ of 5.2 that is too damped to count as a plasmon. The lowest zero that is sharp, or has little loss, is the plasmon at 12.12 eV.", "For light polarised across c, the ε₂ of the transitions between bands is already over 1 at 0.3 eV, the lowest energy that is looked at, so no onset is given. A clear window, in which it stays under 1 just above the plasmon, is looked for only where the plasmon lies under 5 eV.", "The absorption of a small sphere of it in water has no strong, clear peak between 0.5 and 5 eV, but rises to 73 μm² per μm³ by 5 eV. The sphere's plasmon needs ε₁ near −3.5 and a small ε₂.", "From 4.99 eV to 6.52 eV, ε₁ is negative for one polarisation and positive for another, and that is the widest of several such stretches. But to count as hyperbolic it has to be larger in size than ε₂ in both, and no such range is 0.05 eV wide. Within that stretch it comes nearest at 5.14 eV, where ε is 0.73 + 5.0i across c and −0.87 + 5.9i along c."]}, "run_times": {"this_property": ["r²SCAN single point with independent-particle optics (10 atoms, 294 k-points, 147-point k-mesh for the optics, 185 bands, k·p interpolation between the k-points): 2.6 min on 4 vCPUs (AMD EPYC)."]}}